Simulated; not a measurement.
{"property": "core-level binding energies and their shifts (XPS)", "surface": "bare CoSi₂(111), ending in a Si–Co–Si trilayer", "species": "InMe3 (trimethylindium), after a reaction on the surface. It is split into CH3In (bonded to the surface's Co and Si), CH3 (bonded to the surface's Co and Si) and CH3 (bonded to the surface's Si). Within the adsorbate 2 In–C bonds opened.", "structure_from": "r²SCAN+rVV10 in our DFT code relaxed it, after a search with a learned potential. That search was for the whole adsorbate and met this product on the way, so other products may lie lower, and the barrier to it wasn't calculated. In that functional it lies at -3.81 eV from the clean slab and the free adsorbate.", "series": ["Core levels of the products of the adsorption of the compounds MMe3 on bare CoSi₂(111), ending in a Si–Co–Si trilayer, changing the central atom M", "Core levels of the products of the adsorption of InMe3 on bare silicides and aluminides, changing the compound"], "slab": "The slab was cut from the bulk crystal, with 3 Si–Co–Si trilayers. The lowest is held at the bulk's places. Here its cell has 54 Si, 27 Co, In, 3 C and 9 H in all, on 1.10 nm², which makes 0.91 of the added species per nm².", "definition": "A binding energy is the energy that takes one electron out of that atom's core shell, with the other electrons relaxed and the nuclei held, as in the main line of an X-ray photoelectron spectrum (XPS). It counts from the Fermi level. For a shift from a gas, the clean face's work function is added. A shift is this line less the other, so that a positive one is a higher binding energy. Its initial-state part is the change in the depth of the shell's Kohn–Sham level without a hole, and its final-state part is the rest, which is negative where the hole is better screened. Satellites, multiplets and vibrations are left out.", "method": "Plane-wave PAW DFT in VASP 6.6.1, in r²SCAN, RPBE and PBEsol, all on that one structure, with a cutoff of 450 eV, real-space projectors, Gaussian smearing of 0.15 eV, a shifted 3×3 mesh, and the Coulomb kernel cut off across the vacuum. The PAW files are Si_GW, Co, In_d, C and H. Each energy is the difference of two self-consistent total energies, with and without the hole (ΔSCF). The hole is spherical and has no spin, and the rest of the core is frozen. The runs have no spin. The electron goes to the Fermi level. Our own classical correction, for a charge and its mirror image with the calculated dipole, takes out the repulsion of the hole's periodic images. Charges are Bader's, from critic2, and count the hole's own. They're only a rough guide to a shift, since a hole makes its atom's basin swell, and the border between two atoms of one element moves easily. So a species' gain of Bader electrons overstates what the hole draws from the slab, most of all where its atom is bonded to the surface. A bond here is a distance within about 0.4 Å of the sum of two covalent radii.", "scale": "The calculation gives only differences, so each functional is made to match one measured line of each element, which no shift depends on: In 3d5/2 at 443.9 eV from the Fermi level in indium (as given by the X-Ray Data Booklet); C 1s at 290.84 eV in CH4 gas (as given by Wang and Chong, 2025); Co 2p3/2 at 778.06 eV from the Fermi level in CoTe₂ (as given by Shelke et al., 2025); Si 2p3/2 at 107.1 eV in SiH4 gas (our estimate from the 107.3 eV that Ozaki et al., 2016 give for Si 2p, which we take for the doublet's centre).", "known_errors": "Our lab check was on faces of metals, clean and with atoms or small molecules. r²SCAN missed 19 measured shifts of the substrate's own top atoms by 0.07 eV on average, or 20% of their mean size (RPBE by 0.06 eV and PBEsol by 0.06 eV), and by 0.1 at most, and had the right sign in 15 of the 15 of 0.2 eV or more. It missed 34 binding energies by 0.20 eV on average, or 0.05% (RPBE by 0.26 eV and PBEsol by 0.27 eV), and by 0.7 at most. In a change of those from one species or surface to another it missed by 0.29 eV, or 23% of the changes' mean size. That met our own marks. It had no case like this one, with such a species on this sort of substrate, so these values' errors may be larger. The scale of In and Co is set in a metallic crystal, and carries over to other materials less well. On such scales r²SCAN's binding energies of gases were off from measurements by -0.1 to +0.1 eV for Sn, -1.2 to -0.3 eV for Ti, -1.1 to -0.3 eV for Cr, +0.3 to +0.4 eV for Fe and +0.2 to +0.9 eV for Co (at most 0.3%), and no other element was tested. A distance between such a line and another element's has that error too, and shifts between like compounds should be surer. On the molecules by which we chose the PAW files, r²SCAN's shifts differed on average from those of all-electron PySCF, whose whole core relaxes, by 0.04 eV for In (2%; 3 molecules; 0.08 eV in the final-state part alone), 0.05 eV for C (1%; 10 molecules; 0.03 eV in the final-state part alone), 0.04 eV for Co (5%; 2 molecules; 0.17 eV in the final-state part alone) and 0.18 eV for Si (7%; 6 molecules; 0.11 eV in the final-state part alone). In tests on Al, Cu or Ru, a line moved by 0.02 eV on average and 0.07 at most with the holes twice as far apart, at the same coverage (6 holes, in PBEsol); by 0.01 eV on average and 0.02 at most with a finer k-mesh (6 holes, in PBEsol); by 0.04 eV on average and 0.14 at most with a cutoff of 600 eV and exact projectors (6 holes, in r²SCAN). At the top of a tall species the holes' distance moved one by 0.11 eV. No thicker slab of a metal was tested. No shift of a surface species from a free molecule was checked against measurements, and such a one also has the error of the face's vacuum level. The lines are for this coverage, and include the field of the species in the other cells. In three PBEsol tests outside metals, a quarter of the coverage moved a line by 0.14 to 0.37 eV, or 14 to 27% of the species' change to the vacuum level. A line also depends on its structure: bonds 0.02 Å shorter moved one molecule's Hf 4f by 0.22 eV.", "not_calculated": "The lines of 1 further sort of atom in or beside the species.", "substrate": {"about": "Its own lines are of a hole in a supercell of 81 atoms of the bulk crystal, at the slab's calculated lattice. The scales' crystals have lattices of their own, so even a pure metal's line can differ a little from the one that sets its scale.", "binding_energy_eV": {"Co 2p3/2": {"r²SCAN": 778.54, "RPBE": 778.61, "PBEsol": 778.59}, "Si 2p3/2": {"r²SCAN": 99.39, "RPBE": 99.5, "PBEsol": 99.58}}, "clean_face's_work_function_eV": {"r²SCAN": 5.29, "RPBE": 5.06, "PBEsol": 5.2}, "work_function_with_the_species_in_r²SCAN_eV": 4.34}, "lines": [{"line": "In 3d5/2", "atom": "In1", "which_is": "In in CH3In, bonded to C, and to 3 Si and 3 Co of the surface", "atoms_like_it_with_itself": 1, "bond_lengths_ang": {"C": [2.16], "surface Si": [2.71, 2.71, 2.73], "surface Co": [2.9, 3.04, 3.05]}, "height_over_the_clean_face's_outermost_heavy_atom_ang": 1.5, "binding_energy_eV": {"r²SCAN": 443.92, "RPBE": 443.95, "PBEsol": 443.99}, "shifts": [{"from": "free InMe3's In bonded to 3 C", "eV": {"r²SCAN": -1.28, "RPBE": -1.39, "PBEsol": -1.32}, "initial-state_part_in_r²SCAN_eV": 1.7, "final-state_part_in_r²SCAN_eV": -2.98}], "in_r²SCAN": {"bader_charge_without_and_with_the_hole_e": [0.81, 0.78], "species'_gain_of_bader_electrons_with_the_hole": 1.04, "correction_for_the_hole's_images_already_included_eV": -0.01}}, {"line": "C 1s", "atom": "C2", "which_is": "C in CH3, bonded to 3 H, and to Si and Co of the surface", "atoms_like_it_with_itself": 1, "bond_lengths_ang": {"H": [1.09, 1.09, 1.15], "surface Si": [1.89], "surface Co": [2.3]}, "height_over_the_clean_face's_outermost_heavy_atom_ang": 1.5, "binding_energy_eV": {"r²SCAN": 283.87, "RPBE": 283.93, "PBEsol": 283.98}, "shifts": [{"from": "free InMe3's C bonded to 3 H and In", "eV": {"r²SCAN": -0.19, "RPBE": -0.34, "PBEsol": -0.29}, "initial-state_part_in_r²SCAN_eV": 2.27, "final-state_part_in_r²SCAN_eV": -2.46}], "in_r²SCAN": {"bader_charge_without_and_with_the_hole_e": [-0.78, -1.39], "species'_gain_of_bader_electrons_with_the_hole": 0.54, "correction_for_the_hole's_images_already_included_eV": -0.01}}, {"line": "C 1s", "atom": "C3", "which_is": "C in CH3, bonded to 3 H, and to Si of the surface", "atoms_like_it_with_itself": 1, "bond_lengths_ang": {"H": [1.09, 1.09, 1.09], "surface Si": [1.9]}, "height_over_the_clean_face's_outermost_heavy_atom_ang": 1.9, "binding_energy_eV": {"r²SCAN": 283.43, "RPBE": 283.52, "PBEsol": 283.54}, "shifts": [{"from": "free InMe3's C bonded to 3 H and In", "eV": {"r²SCAN": -0.63, "RPBE": -0.75, "PBEsol": -0.73}, "initial-state_part_in_r²SCAN_eV": 1.45, "final-state_part_in_r²SCAN_eV": -2.08}], "in_r²SCAN": {"bader_charge_without_and_with_the_hole_e": [-0.67, -1.37], "species'_gain_of_bader_electrons_with_the_hole": 0.48, "correction_for_the_hole's_images_already_included_eV": -0.03}}, {"line": "C 1s", "atom": "C4", "which_is": "C in CH3In, bonded to 3 H and In", "atoms_like_it_with_itself": 1, "bond_lengths_ang": {"H": [1.09, 1.09, 1.09], "In": [2.16]}, "height_over_the_clean_face's_outermost_heavy_atom_ang": 3.7, "binding_energy_eV": {"r²SCAN": 283.55, "RPBE": 283.68, "PBEsol": 283.73}, "shifts": [{"from": "free InMe3's C bonded to 3 H and In", "eV": {"r²SCAN": -0.5, "RPBE": -0.59, "PBEsol": -0.55}, "initial-state_part_in_r²SCAN_eV": 1.59, "final-state_part_in_r²SCAN_eV": -2.09}], "in_r²SCAN": {"bader_charge_without_and_with_the_hole_e": [-0.4, -1.18], "species'_gain_of_bader_electrons_with_the_hole": 0.81, "correction_for_the_hole's_images_already_included_eV": -0.15}}, {"line": "Co 2p3/2", "atom": "Co5", "which_is": "surface Co bonded to H and 7 Si, and to C of the species", "atoms_like_it_with_itself": 1, "bond_lengths_ang": {"H": [1.82], "Si": "2.22 to 2.43", "species C": [2.3]}, "height_over_the_clean_face's_outermost_heavy_atom_ang": -0.4, "binding_energy_eV": {"r²SCAN": 778.39, "RPBE": 778.44, "PBEsol": 778.45}, "shifts": [{"from": "the substrate's own line", "eV": {"r²SCAN": -0.15, "RPBE": -0.17, "PBEsol": -0.14}, "initial-state_part_in_r²SCAN_eV": 0.01, "final-state_part_in_r²SCAN_eV": -0.16}], "in_r²SCAN": {"bader_charge_without_and_with_the_hole_e": [-0.81, -0.54], "correction_for_the_hole's_images_already_included_eV": 0.0}}, {"line": "Si 2p3/2", "atom": "Si6", "which_is": "surface Si bonded to 3 Co and 3 Si, and to C of the species", "atoms_like_it_with_itself": 2, "bond_lengths_ang": {"Co": [2.32, 2.34, 2.35], "Si": [2.57, 2.58, 2.58], "species C": [1.9]}, "height_over_the_clean_face's_outermost_heavy_atom_ang": 0.0, "binding_energy_eV": {"r²SCAN": 99.07, "RPBE": 99.18, "PBEsol": 99.28}, "shifts": [{"from": "the substrate's own line", "eV": {"r²SCAN": -0.32, "RPBE": -0.32, "PBEsol": -0.3}, "initial-state_part_in_r²SCAN_eV": -0.34, "final-state_part_in_r²SCAN_eV": 0.02}], "in_r²SCAN": {"bader_charge_without_and_with_the_hole_e": [1.03, 0.0], "range_of_the_like_atoms'_initial-state_shifts_from_this_one_eV": [0.0, 0.06], "correction_for_the_hole's_images_already_included_eV": 0.0}}, {"line": "Co 2p3/2", "atom": "Co7", "which_is": "surface Co bonded to 7 Si, and to In of the species", "atoms_like_it_with_itself": 3, "bond_lengths_ang": {"Si": "2.21 to 2.35", "species In": [3.04]}, "height_over_the_clean_face's_outermost_heavy_atom_ang": -0.6, "binding_energy_eV": {"r²SCAN": 778.33, "RPBE": 778.38, "PBEsol": 778.38}, "shifts": [{"from": "the substrate's own line", "eV": {"r²SCAN": -0.21, "RPBE": -0.22, "PBEsol": -0.21}, "initial-state_part_in_r²SCAN_eV": -0.08, "final-state_part_in_r²SCAN_eV": -0.13}], "in_r²SCAN": {"bader_charge_without_and_with_the_hole_e": [-1.12, -0.8], "range_of_the_like_atoms'_initial-state_shifts_from_this_one_eV": [-0.08, 0.01], "correction_for_the_hole's_images_already_included_eV": 0.0}}, {"line": "Si 2p3/2", "atom": "Si8", "which_is": "surface Si bonded to 3 Co and 2 Si, and to In of the species", "atoms_like_it_with_itself": 2, "bond_lengths_ang": {"Co": [2.2, 2.25, 2.27], "Si": [2.52, 2.55], "species In": [2.71]}, "height_over_the_clean_face's_outermost_heavy_atom_ang": 0.0, "binding_energy_eV": {"r²SCAN": 98.8, "RPBE": 98.92, "PBEsol": 99.06}, "shifts": [{"from": "the substrate's own line", "eV": {"r²SCAN": -0.59, "RPBE": -0.58, "PBEsol": -0.52}, "initial-state_part_in_r²SCAN_eV": -0.37, "final-state_part_in_r²SCAN_eV": -0.22}], "in_r²SCAN": {"bader_charge_without_and_with_the_hole_e": [0.35, -0.54], "correction_for_the_hole's_images_already_included_eV": 0.0}}], "agreement_of_the_functionals": {"shifts_whose_sign_they_agree_on": 8, "shifts_whose_sign_they_disagree_on": 0, "their_mean_span": "0.07 eV, or 15% of the shifts' mean size"}, "clean_face's_top_atoms'_binding_energies_in_r²SCAN_eV": ["Si bonded to 3 Co and 3 Si, 0.0 Å deep: 98.54", "Co bonded to 7 Si, 0.7 Å deep: 778.24", "Si bonded to 4 Co and 3 Si, 1.4 Å deep: 99.23", "Si bonded to 4 Co, 2.9 Å deep: 99.33"], "structure": {"about": "In Å, with z along the outward normal. The atoms with lines are numbered, and the rest of the species and the slab's nearest atoms follow.", "cell_ang": [[11.259, 0.0, 0.0], [-5.629, 9.75, 0.0], [0.0, 0.0, 22.0]], "atoms": ["In1 0.00 0.00 0.00", "C2 1.02 -5.04 -0.02", "C3 3.92 -2.26 0.35", "C4 -0.02 -0.13 2.16", "Co5 -0.03 -4.41 -1.96", "Si6 3.77 -2.24 -1.54", "Co7 -1.86 -1.12 -2.13", "Si8 -1.96 1.05 -1.56", "H -0.25 0.85 2.57", "H 0.95 -0.46 2.50", "H -0.79 -0.85 2.46", "H 0.72 -5.94 0.53", "H 1.63 -4.38 0.60", "H 0.05 -4.45 -0.14", "H 4.01 -1.23 0.71", "H 4.80 -2.83 0.66", "H 3.03 -2.70 0.80", "Si 1.94 -5.54 -1.60", "Co -3.74 2.10 -2.30", "Si -0.01 -2.21 -1.60", "Si -3.76 -2.22 -1.59", "Co 0.02 2.02 -2.09", "Si -1.97 -5.52 -1.53", "Si -3.72 -0.08 -3.02", "Co 5.66 -1.14 -2.32", "Si -0.01 -0.07 -3.08", "Si -1.86 -1.17 -4.47", "Si -1.87 -3.33 -2.93", "Co 1.83 -1.11 -2.17", "Co 3.76 -4.45 -2.36", "Si 0.01 -6.54 -2.97", "Si 1.87 -3.31 -2.90", "Si 0.01 -4.41 -4.39", "Si -1.80 3.12 -2.98", "Si 5.63 -3.31 -2.98", "Si 3.74 -0.08 -2.94", "Si 1.98 1.05 -1.52", "Si 5.63 -5.50 -1.60"]}, "run_times": ["the ground state of a slab in VASP, in PBEsol and then RPBE and then r²SCAN (94 atoms): 1,568 s on 16 vCPUs (AMD EPYC).", "a core hole of a slab in VASP, in PBEsol and then RPBE and then r²SCAN, 8 runs (94 atoms): 1,117 to 2,405 s each on 16 vCPUs (AMD EPYC, Intel Xeon)."]}